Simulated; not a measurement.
{"material": "amorphous SiO₂/largely crystalline HfO₂ with an oxide layer of 75% Yb and 25% In", "family": "dipole layers between amorphous silica and largely crystalline hafnia", "design": {"dopant": "Yb", "codopant": "In", "share": 25}, "added_cations_1e14_per_cm2": {"In": 1.81, "Yb": 5.44}, "method": "Learned potentials made this structure. NEP89 quenched the two films, and PET-MAD relaxed them, and then, with every mass set to 25 u, melted the middle of the stack at 5000 K, held it at 3200 K for 4.5 ps, cooled it to 1400 K in 9 ps and then to 100 K, and relaxed it. r²SCAN in VASP at 420 eV (PAW, Γ point, dipole correction) then relaxed it for up to 12 steps, towards 0.12 eV/Å. Atoms tagged 0 stayed where the potentials put them, and those tagged 2 moved as one body. A threshold shift is the vacuum step of a blank, which is the same stack with a layer of HfO₂, less this stack's. The learned potential is poor for open 4f shells, so it melted Lu in place of Yb, and only the DFT relaxation tells the two apart. There Yb is trivalent, with its 4f electrons held in the core, so their levels are left out of the gap. Our DFT code has no PAW file of Eu, Gd or Yb with 4f in the core, so VASP calculated these cells. The undoped ones are our DFT code's.", "check_against_measurements": "This method missed its check: for six elements, differences between mean shifts were 0.32 V off, where 0.25 was allowed and predicting no change gives 0.44. That supports a large change's direction, and not its size. The other quantities are unchecked. No measured shift was compared for In. No measured shift was compared for Yb.", "limits": "There is no silicon channel, gate metal or fixed charge, and the layer was put at the interface by hand. The potentials have no explicit long-range electrostatics. PET-MAD's energies favour large dipoles more than r²SCAN's do, so it probably exaggerates differences between layers. The slab's free faces can set its gap. The melt's height is fixed by an assumed volume for each oxide, which the added thickness mostly repeats.", "note": "This is one small glass. Its step scatters from glass to glass by 0.6 to 1.2 V, depending on the layer, so only the mean of many is a prediction. A state's shares are of its weight inside VASP's PAW spheres, and another division would give other shares.", "zero_of_the_shifts": "The blank only adds HfO₂ to HfO₂, which should shift nothing, yet its vacuum step lies 0.26 ± 0.05 V from that of the stack with no layer, for an unknown cause. So the zero of these shifts is unsure by about that much, and those from the blank were mostly more negative than the measured ones. This layer's mean shift is negative from the blank and positive from the stack with no layer, so the calculation doesn't show which way it moves a threshold.", "threshold_shift_of_all_cells_V": {"mean": -0.165, "standard_error": 0.072, "cells": 125, "mean_from_the_stack_with_no_layer": 0.103}, "r2SCAN": {"vacuum_step_hafnia_less_silica_eV": -1.992, "slab_gap_eV": 3.793, "highest_filled_state_shares": {"O": 0.89, "Si": 0.0, "Hf": 0.03, "Yb": 0.07, "In": 0.0}, "lowest_empty_state_shares": {"O": 0.16, "Si": 0.0, "Hf": 0.84, "Yb": 0.0, "In": 0.0}, "threshold_shift_V": 0.215, "largest_force_left_eV_per_angstrom": 0.182, "dopants": {"In": {"effective_coordination_number": 4.99, "oxygen_bond_angstrom": 2.155, "share_of_its_oxygens_on_Si": 0.45, "share_of_its_oxygens_on_Hf": 0.45}, "Yb": {"effective_coordination_number": 4.96, "oxygen_bond_angstrom": 2.202, "share_of_its_oxygens_on_Si": 0.46, "share_of_its_oxygens_on_Hf": 0.54}}, "Si_O_Si_bridges": 41, "oxygens_on_one_Si": 14, "O_O_bonds": 0}, "structure_from_the_learned_potentials": {"cell_angstrom": [10.5, 10.5, 30.0], "elements": "O O Si O Si Si Si O O O O Si O O O O O O O Si O Si O Si O Si Si O O Si O Si O O O O O Si O O Si O Si Si O O Si O O O O Si Si O O O Si O Si O O O O O O O O Si O Si Si O O O O O Hf O O Hf Hf Hf O O Hf O O O O O Hf O O Hf Hf Hf Hf O O O O O Hf O Hf O O O Hf O O O O O O O Hf Hf Hf Hf Hf O Hf Hf O O O O O O Hf O O Hf O O O Hf O O Hf O O O Yb O O In O O O O O O O In Yb O O Yb Yb Yb Yb O", "tags": "10101110010010010110101010010010010000111011101000000100111001110110001011212111111121122221121212111121122121122222111111212111111121111221111111111111111111111111", "positions_angstrom": [[0.663, 2.184, 10.581], [4.858, 1.587, 7.924], [4.951, 6.842, 9.821], [4.294, 5.002, 7.003], [0.084, 0.793, 11.162], [0.662, 3.643, 11.255], [0.214, 7.276, 11.89], [9.667, 4.363, 6.407], [8.791, 8.791, 8.55], [0.377, 3.631, 12.818], [9.619, 6.216, 8.07], [8.195, 3.984, 7.028], [2.038, 4.415, 10.995], [8.882, 0.385, 5.456], [7.023, 5.058, 6.672], [10.06, 4.432, 10.382], [2.601, 3.229, 6.191], [5.476, 7.833, 13.651], [9.845, 0.837, 12.58], [2.325, 1.642, 6.292], [0.08, 8.573, 12.843], [7.65, 1.052, 6.302], [1.492, 10.447, 11.34], [9.894, 7.629, 8.807], [3.683, 9.72, 12.254], [5.708, 5.776, 7.259], [1.197, 8.036, 6.531], [7.87, 5.654, 10.642], [0.794, 8.129, 8.128], [0.125, 5.529, 6.976], [5.639, 7.908, 10.824], [8.999, 10.402, 8.556], [2.305, 1.253, 7.895], [3.394, 5.171, 13.144], [0.942, 1.291, 5.549], [7.701, 0.554, 7.854], [5.988, 5.991, 8.847], [3.509, 1.893, 8.802], [7.863, 3.157, 11.265], [6.673, 2.154, 16.395], [2.824, 5.604, 11.711], [0.524, 9.231, 5.678], [6.145, 8.444, 12.281], [3.057, 0.555, 11.599], [6.207, 9.997, 17.109], [8.339, 3.732, 8.624], [6.777, 1.012, 17.457], [3.242, 3.494, 8.811], [4.696, 9.592, 7.368], [5.389, 7.23, 6.598], [7.774, 2.646, 6.249], [4.857, 0.524, 6.666], [4.173, 8.086, 7.275], [7.685, 7.666, 12.399], [3.883, 7.493, 8.769], [3.593, 0.827, 5.683], [8.488, 4.219, 10.158], [4.089, 5.883, 10.766], [8.153, 6.138, 12.174], [1.544, 5.079, 7.636], [6.196, 0.616, 5.768], [2.968, 1.723, 12.695], [3.646, 1.161, 10.214], [10.173, 7.532, 10.39], [0.556, 6.672, 5.91], [9.448, 0.254, 10.084], [1.813, 6.906, 11.905], [10.387, 0.167, 6.036], [2.803, 8.039, 6.415], [2.924, 4.26, 7.406], [7.377, 3.384, 12.812], [10.269, 0.291, 7.646], [5.042, 2.815, 21.016], [8.445, 0.877, 21.737], [6.038, 4.521, 22.721], [2.69, 2.619, 17.952], [1.763, 6.268, 23.697], [4.959, 6.285, 21.281], [6.609, 6.208, 16.019], [1.732, 6.167, 19.734], [2.543, 8.279, 16.649], [1.854, 1.326, 16.421], [10.236, 6.599, 19.381], [8.425, 8.013, 21.752], [9.448, 1.019, 23.475], [7.303, 9.646, 20.038], [3.136, 1.156, 19.964], [6.036, 1.021, 22.728], [8.234, 2.769, 23.822], [3.092, 8.019, 23.659], [6.926, 6.274, 22.102], [4.522, 7.883, 16.332], [10.151, 4.741, 15.689], [1.763, 9.765, 23.701], [3.898, 7.97, 21.799], [6.926, 2.77, 22.103], [1.546, 2.729, 19.827], [8.232, 6.263, 23.818], [3.19, 4.376, 19.872], [7.568, 6.209, 20.081], [8.292, 7.741, 17.735], [10.08, 9.514, 19.599], [9.45, 4.519, 23.462], [0.988, 0.341, 17.99], [5.244, 9.514, 18.896], [3.088, 1.017, 23.648], [0.011, 2.761, 22.759], [9.738, 6.141, 12.522], [6.926, 9.771, 22.106], [8.445, 4.581, 21.762], [0.644, 4.493, 20.358], [8.232, 9.765, 23.828], [0.01, 6.267, 22.762], [0.01, 9.765, 22.77], [6.036, 8.021, 22.729], [0.723, 4.514, 24.535], [4.019, 4.55, 21.848], [3.965, 1.03, 21.832], [9.2, 1.079, 19.811], [9.104, 4.42, 19.771], [10.398, 3.143, 14.646], [1.971, 2.812, 15.088], [9.448, 8.019, 23.471], [8.703, 8.07, 19.681], [3.09, 4.521, 23.647], [10.44, 1.31, 15.758], [4.922, 9.726, 21.035], [2.576, 9.875, 21.851], [7.853, 2.751, 20.212], [5.678, 1.281, 18.684], [6.707, 6.107, 18.082], [5.624, 7.647, 18.85], [0.723, 1.019, 24.544], [4.494, 2.992, 18.885], [1.946, 6.511, 17.784], [2.555, 6.171, 21.829], [10.12, 2.736, 18.998], [1.762, 2.766, 23.695], [0.722, 8.014, 24.542], [3.297, 9.504, 18.298], [1.729, 10.003, 19.72], [2.578, 2.783, 21.847], [8.457, 4.978, 17.965], [0.632, 1.084, 20.604], [9.665, 9.973, 16.724], [0.436, 8.305, 16.54], [8.381, 2.961, 14.028], [6.496, 8.379, 15.675], [5.607, 4.427, 18.212], [2.409, 10.124, 15.501], [8.313, 0.738, 17.976], [8.247, 9.382, 15.169], [5.937, 2.959, 13.353], [2.511, 7.466, 14.779], [2.387, 8.036, 20.222], [3.757, 3.176, 13.838], [8.653, 9.72, 13.124], [6.688, 9.927, 12.407], [4.681, 4.284, 15.334], [6.725, 3.977, 15.438], [4.355, 6.343, 14.776], [10.15, 6.364, 17.066], [2.124, 9.101, 13.52], [7.353, 5.067, 13.105]]}, "structure_after_r2SCAN": {"cell_angstrom": [10.5, 10.5, 30.0], "elements": "O O Si O Si Si Si O O O O Si O O O O O O O Si O Si O Si O Si Si O O Si O Si O O O O O Si O O Si O Si Si O O Si O O O O Si Si O O O Si O Si O O O O O O O O Si O Si Si O O O O O Hf O O Hf Hf Hf O O Hf O O O O O Hf O O Hf Hf Hf Hf O O O O O Hf O Hf O O O Hf O O O O O O O Hf Hf Hf Hf Hf O Hf Hf O O O O O O Hf O O Hf O O O Hf O O Hf O O O Yb O O In O O O O O O O In Yb O O Yb Yb Yb Yb O", "tags": "10101110010010010110101010010010010000111011101000000100111001110110001011212111111121122221121212111121122121122222111111212111111121111221111111111111111111111111", "positions_angstrom": [[0.7, 2.133, 10.535], [4.858, 1.587, 7.924], [4.947, 6.836, 9.815], [4.294, 5.002, 7.003], [0.117, 0.746, 11.128], [0.642, 3.599, 11.192], [0.173, 7.238, 11.879], [9.667, 4.363, 6.407], [8.791, 8.791, 8.55], [0.362, 3.568, 12.755], [9.619, 6.216, 8.07], [8.195, 3.984, 7.028], [1.993, 4.402, 10.895], [8.882, 0.385, 5.456], [7.023, 5.058, 6.672], [10.02, 4.396, 10.374], [2.601, 3.229, 6.191], [5.37, 7.745, 13.618], [9.928, 0.83, 12.582], [2.325, 1.642, 6.292], [0.058, 8.552, 12.815], [7.65, 1.052, 6.302], [1.491, 10.329, 11.214], [9.894, 7.629, 8.807], [3.708, 9.52, 12.062], [5.708, 5.776, 7.259], [1.197, 8.036, 6.531], [7.858, 5.668, 10.622], [0.794, 8.129, 8.128], [0.125, 5.529, 6.976], [5.664, 7.89, 10.799], [8.999, 10.402, 8.556], [2.305, 1.253, 7.895], [3.305, 5.02, 13.073], [0.942, 1.291, 5.549], [7.701, 0.554, 7.854], [5.988, 5.991, 8.847], [3.509, 1.893, 8.802], [7.775, 3.138, 11.188], [6.336, 1.832, 16.196], [2.785, 5.553, 11.655], [0.524, 9.231, 5.678], [6.076, 8.419, 12.281], [3.062, 0.392, 11.504], [5.902, 9.696, 16.907], [8.339, 3.732, 8.624], [6.46, 0.705, 17.273], [3.242, 3.494, 8.811], [4.696, 9.592, 7.368], [5.389, 7.23, 6.598], [7.774, 2.646, 6.249], [4.857, 0.524, 6.666], [4.173, 8.086, 7.275], [7.631, 7.639, 12.431], [3.883, 7.493, 8.769], [3.593, 0.827, 5.683], [8.447, 4.222, 10.143], [4.079, 5.894, 10.777], [8.111, 6.118, 12.167], [1.544, 5.079, 7.636], [6.196, 0.616, 5.768], [2.924, 1.43, 12.721], [3.657, 1.156, 10.208], [10.143, 7.507, 10.388], [0.556, 6.672, 5.91], [9.43, 0.237, 10.098], [1.778, 6.864, 11.874], [10.387, 0.167, 6.036], [2.803, 8.039, 6.415], [2.924, 4.26, 7.406], [7.259, 3.349, 12.717], [10.269, 0.291, 7.646], [4.701, 2.477, 20.782], [8.082, 0.551, 21.491], [5.69, 4.184, 22.451], [2.415, 2.326, 17.736], [1.415, 5.931, 23.428], [4.609, 5.94, 21.06], [6.388, 5.92, 15.844], [1.4, 5.821, 19.515], [2.328, 7.936, 16.5], [1.665, 1.033, 16.228], [9.909, 6.291, 19.142], [8.088, 7.685, 21.488], [9.1, 0.682, 23.206], [6.986, 9.324, 19.8], [2.783, 0.842, 19.739], [5.688, 0.684, 22.458], [7.886, 2.432, 23.552], [2.744, 7.682, 23.389], [6.578, 5.936, 21.833], [4.34, 7.557, 16.354], [10.017, 4.386, 15.587], [1.415, 9.428, 23.431], [3.558, 7.632, 21.538], [6.578, 2.433, 21.833], [1.201, 2.374, 19.566], [7.884, 5.926, 23.548], [2.853, 4.037, 19.649], [7.27, 5.872, 19.838], [7.94, 7.452, 17.508], [9.747, 9.211, 19.253], [9.102, 4.182, 23.193], [0.753, 0.158, 17.838], [4.922, 9.153, 18.652], [2.74, 0.68, 23.379], [-0.337, 2.424, 22.489], [9.695, 6.12, 12.534], [6.578, 9.434, 21.836], [8.102, 4.25, 21.503], [0.299, 4.158, 20.083], [7.884, 9.428, 23.559], [-0.338, 5.93, 22.492], [-0.338, 9.428, 22.501], [5.688, 7.684, 22.46], [0.375, 4.177, 24.266], [3.673, 4.211, 21.603], [3.627, 0.697, 21.581], [8.866, 0.776, 19.602], [8.769, 4.103, 19.513], [10.265, 2.843, 14.462], [1.798, 2.52, 14.94], [9.1, 7.682, 23.201], [8.385, 7.754, 19.435], [2.742, 4.184, 23.378], [10.26, 0.999, 15.564], [4.58, 9.4, 20.787], [2.238, 9.546, 21.601], [7.509, 2.432, 19.974], [5.346, 0.953, 18.487], [6.356, 5.809, 17.904], [5.343, 7.31, 18.807], [0.375, 0.682, 24.275], [4.174, 2.67, 18.687], [1.661, 6.16, 17.592], [2.215, 5.828, 21.58], [9.768, 2.407, 18.783], [1.414, 2.429, 23.426], [0.374, 7.676, 24.273], [2.972, 9.17, 18.159], [1.404, 9.681, 19.515], [2.23, 2.448, 21.601], [8.112, 4.667, 17.708], [0.277, 0.755, 20.396], [9.511, 9.729, 16.658], [0.229, 8.023, 16.43], [8.223, 2.805, 13.923], [6.434, 8.107, 15.585], [5.317, 4.113, 18.089], [2.286, 9.822, 15.406], [7.999, 0.453, 17.776], [8.142, 9.196, 15.077], [5.796, 2.963, 13.224], [2.418, 7.238, 14.635], [2.013, 7.694, 20.011], [3.603, 3.005, 13.755], [8.624, 9.711, 13.089], [6.643, 9.896, 12.435], [4.498, 4.06, 15.283], [6.56, 3.692, 15.368], [4.283, 6.118, 14.703], [9.896, 6.065, 16.846], [2.155, 8.927, 13.393], [7.318, 5.012, 13.056]]}, "run_times": ["melt and quench of 2 cells with the learned potential PET-MAD, 64 runs (164 atoms): 4,088 to 6,541 s each on 4 vCPUs (AMD EPYC).", "r²SCAN relaxation in VASP, 127 runs (164 atoms): 902 to 9,894 s each on 16 vCPUs (AMD EPYC, Intel Xeon).", "HSE06 single point in VASP, 4 runs (164 atoms): 1,234 to 2,274 s each on 16 vCPUs (AMD EPYC).", "r²SCAN relaxation in VASP, with no result as it passed its time limit: 24,004 s on 16 vCPUs (AMD EPYC)."]}